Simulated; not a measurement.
{"formula": "InSiP3", "space_group": "Pnma", "property": "Seebeck coefficient against doping and temperature", "of": {"carriers": "electrons"}, "method": {"name": "Boltzmann equation at a constant relaxation time, on r²SCAN's bands with spin–orbit coupling", "program": "The DFT code and BoltzTraP2 26.3.1", "known_error": "In our tests on 18 doped crystals with gaps under 1 eV in r²SCAN, it missed 76 measured coefficients by 24 μV/K in the median, and nine in ten by under 100. Our checks add no k-points between the lines that a note describes, so a value can occasionally be off by several times what they show, above all where many bands cross near an edge, as in a supercell."}, "notes": ["Each mass is that of one parabolic band with as many electrons and the same conductivity or Seebeck coefficient. Those are of the electrons alone, and count the undoped crystal's own among them.", "The values without an axis are for grains of all orientations side by side.", "While one sign of carrier conducts, the coefficient depends on how the relaxation time changes with energy, and not on its length. The second set of values has scattering in proportion to the density of states, which in doped crystals missed measurements by more, nearly always falling short, and sometimes had the wrong sign.", "Doping only moves the Fermi level in the static crystal's bands, which is crude at 10²¹ per cm³. Phonon drag and polarons are left out, and whether the crystal can be so doped or so heated isn't calculated."], "caution": "Some of these results are doubtful; see the notes after them.", "values": {"net_doping_per_cm3": [1e+18, 1e+19, 1e+20, 1e+21], "seebeck_coefficient_microvolt_per_K": {"300 K": [-297, -260, -113, -39], "600 K": [-60, -175, -198, -76], "900 K": [-35, -71, -211, -107]}, "seebeck_coefficient_with_scattering_by_density_of_states_microvolt_per_K": {"300 K": [-255, -202, -52, -5], "600 K": [19, -78, -110, -24], "900 K": [70, 46, -91, -45]}, "seebeck_coefficient_by_axis_microvolt_per_K": {"a": {"300 K": [-370, -263, -111, -32], "600 K": [-163, -239, -192, -67], "900 K": [-110, -141, -217, -96]}, "b": {"300 K": [-354, -260, -116, -45], "600 K": [-180, -254, -210, -85], "900 K": [-162, -190, -246, -118]}, "c": {"300 K": [-81, -249, -114, -49], "600 K": [140, 12, -202, -87], "900 K": [123, 94, -151, -114]}}, "conductivity_over_relaxation_time_1e18_per_ohm_m_s": {"300 K": [0.097, 0.65, 6.0, 47], "600 K": [0.98, 1.2, 5.7, 44], "900 K": [3.1, 3.2, 5.9, 41]}, "conductivity_over_relaxation_time_by_axis_1e18_per_ohm_m_s": {"a": {"300 K": [0.15, 1.1, 10, 68], "600 K": [1.3, 1.7, 9.4, 64], "900 K": [3.9, 4.2, 9.1, 59]}, "b": {"300 K": [0.071, 0.51, 4.7, 43], "600 K": [0.62, 0.83, 4.7, 41], "900 K": [1.9, 2.1, 4.9, 39]}, "c": {"300 K": [0.069, 0.35, 3.1, 30], "600 K": [1.0, 0.93, 3.1, 29], "900 K": [3.4, 3.2, 3.8, 27]}}, "undoped_seebeck_coefficient_microvolt_per_K": {"300 K": -75, "600 K": -44, "900 K": -31}, "undoped_seebeck_coefficient_with_scattering_by_density_of_states_microvolt_per_K": {"300 K": -66, "600 K": 31, "900 K": 73}, "undoped_seebeck_coefficient_by_axis_microvolt_per_K": {"a": {"300 K": -253, "600 K": -150, "900 K": -106}, "b": {"300 K": -212, "600 K": -167, "900 K": -159}, "c": {"300 K": 215, "600 K": 152, "900 K": 126}}, "undoped_conductivity_over_relaxation_time_1e18_per_ohm_m_s": {"300 K": 0.068, "600 K": 0.98, "900 K": 3.1}, "undoped_conductivity_over_relaxation_time_by_axis_1e18_per_ohm_m_s": {"a": {"300 K": 0.086, "600 K": 1.3, "900 K": 3.9}, "b": {"300 K": 0.043, "600 K": 0.61, "900 K": 1.9}, "c": {"300 K": 0.073, "600 K": 1.1, "900 K": 3.5}}, "undoped_carriers_of_each_sign_per_cm3": {"300 K": 5.9e+17, "600 K": 8.9e+18, "900 K": 3e+19}, "fermi_level_above_the_conduction_band_bottom_eV": {"300 K": [-0.06, -0.01, 0.09, 0.31], "600 K": [-0.09, -0.06, 0.06, 0.29], "900 K": [-0.1, -0.09, 0.01, 0.27]}, "conductivity_mass_in_electron_masses": {"300 K": [0.43, 0.43, 0.47, 0.6], "600 K": [0.48, 0.48, 0.5, 0.63], "900 K": [0.54, 0.54, 0.55, 0.68]}, "seebeck_mass_in_electron_masses": {"300 K": [0.74, 0.75, 0.9, 1.3], "600 K": [0.95, 0.96, 1.1, 1.3], "900 K": [1.1, 1.1, 1.2, 1.3]}, "highest_power_factor_over_relaxation_time_1e10_W_per_m_K2_s": {"300 K": 10, "600 K": 31, "900 K": 50}, "doping_at_that_power_factor_per_cm3": {"300 K": 4e+20, "600 K": 4e+20, "900 K": 6e+20}, "seebeck_coefficient_at_that_power_factor_microvolt_per_K": {"300 K": -72, "600 K": -118, "900 K": -138}, "with_a_coefficient_of_at_least_100_microvolt_per_K": {"highest_power_factor_over_relaxation_time_1e10_W_per_m_K2_s": {"300 K": 8.4}, "doping_at_that_power_factor_per_cm3": {"300 K": 1e+20}, "seebeck_coefficient_at_that_power_factor_microvolt_per_K": {"300 K": -100}}, "gap_of_these_bands_eV": 0.17}, "structure": {"cell": {"a": 6.124, "b": 10.182, "c": 6.58}, "sites": [["In", "4a", 0, 0, 0], ["Si", "4c", 0.0005, 0.25, 0.4199], ["P", "4c", 0.1296, 0.25, 0.1011], ["P", "8d", 0.0968, 0.0665, 0.5927]], "relaxed_in": "r²SCAN", "starting_structure": "a calculated one from the Alexandria database"}, "ground_state": {"method": "r²SCAN", "program": "dft", "energy_above_hull_meV_per_atom": 19, "magnetic_order": "none"}, "notes_on_the_results": {"notes": ["The undoped crystal's own electrons and holes change the coefficient by 10 μV/K or more up to 10¹⁸ per cm³ at 300 K, up to 10¹⁹ at 600 K and up to 10²⁰ at 900 K, and the second set's often at heavier doping and lower temperature too. Those values hang on the gap, and on giving electrons and holes the same relaxation time. r²SCAN usually makes a gap too narrow. HSE06 gives these bands a gap of 0.50 eV.", "The bands have a gap of 0.17 eV, against a gap of 0.17 eV without spin–orbit coupling.", "Within 0.3 eV of their bottom, the conduction bands have minima at the zone-boundary point k = (0.5, 0, 0.5) (one valley, shared by 2 bands) and at a point near k = (0.2, 0, 0.22) (4 valleys, 0.13 eV higher). Here k is in the reciprocal axes of the conventional cell. Valleys with a barrier of under 15 meV between them count as one. Where two bands cross, the interpolation can make the crossing look like a valley.", "The sums count the calculated bands' states within 1.2 eV of the band edges, with BoltzTraP2's limit on the Fermi function's argument (fd._FD_XMAX) set to 60. For the second set, our script finds the mean squared velocity at each energy in bins of 0.005 meV, on up to eight randomly shifted k-meshes.", "BoltzTraP2 interpolated the bands from 502 k-points that symmetry leaves distinct, and misses further points near the edges by about 1 meV. The crystal's lattice planes lie up to 10.2 Å apart, so each k-point near a band edge was put on a line of 12 across the zone, at right angles to those planes. As a check, the sums were repeated with lines of half as many, and with a Fourier series that is smoother from one line to the next, and on a coarser mesh of the interpolated bands, each time with other random shifts. That changes the given tables of Seebeck coefficients and conductivities by 3% or less, with a coefficient's size taken as at least 86 μV/K and at most 500.", "The undoped values hang on the gap, and the coefficient above all on the assumption that electrons and holes have the same relaxation time. At 600 and 900 K the two sets disagree even in its sign, so the bands alone don't settle it.", "The highest power factor is sought among the dopings of 10¹⁷ to 10²¹ per cm³ that give the coefficient the carriers' own sign, and leave the Fermi level within 0.5 eV of the gap. At 300 K its coefficient is under 100 μV/K in size, so the carriers' own conduction of heat would leave a poor thermoelectric.", "The remaining notes are on the crystal's structure and ground state.", "In r²SCAN, a gap as narrow as this crystal's is often half the real one, or less."]}, "run_times": {"this_property": ["r²SCAN+SOC single point with band energies, 3 runs (20 atoms, 48 k-points): from 25 s (bands at 24 k-points) to 2.8 min (bands at 149 k-points) on 16 vCPUs, summing to 4.2 min.", "r²SCAN+SOC single point with band energies, 2 runs (20 atoms, 48 k-points): 79 s (bands at 129 k-points) and 1.9 min (bands at 130 k-points) on 16 vCPUs (Intel Xeon).", "BoltzTraP2, band interpolation and Boltzmann transport, 4 runs (20 atoms, 7 bands): from 6 s (427 irreducible k-points) to 17 s (502 irreducible k-points) on 4 vCPUs (Intel Xeon), summing to 35 s.", "BoltzTraP2, band interpolation and search for valleys (20 atoms, 7 bands, 249 irreducible k-points): 2 s on 4 vCPUs (AMD EPYC).", "Together these used 2.0 vCPU-hours."]}}